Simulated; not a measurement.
{"formula": "Sb2Se", "space_group": "P2_1/m", "property": "plasma frequency and Fermi velocity", "method": {"name": "r²SCAN+rVV10", "program": "The DFT code and BoltzTraP2 26.3.1", "known_error": "In our tests on 28 metals, its plasma frequencies missed the measured ones by 13% in the median and were mostly too high, most of all in the magnets Fe and FeSn, at 1.7 and 2.6 times the measured."}, "notes": ["BoltzTraP2 interpolated the bands from 6634 irreducible k-points. The sums over the Fermi surface are at 300 K, without spin–orbit coupling. The plasma frequency is Drude's, unscreened. All electrons are taken to have one mean free path λ, which isn't calculated. Correlations that make electrons heavier are left out."], "caution": "Some of these results are doubtful; see the notes after them.", "values": {"plasma_frequency_eV": 0.72, "rms_fermi_velocity_1e5_m_per_s": 3.72, "resistivity_times_mean_free_path_1e-16_ohm_m2": 388, "lowest_plasma_frequency_eV": 0.66, "highest_plasma_frequency_eV": 0.8, "resistivity_times_mean_free_path_along_best_axis_1e-16_ohm_m2": 310, "resistivity_times_mean_free_path_along_worst_axis_1e-16_ohm_m2": 500}, "structure": {"cell": {"a": 4.7, "b": 4.025, "c": 9.297, "beta": 93.02}, "sites": [["Sb", "2e", 0.0107, 0.25, 0.2215], ["Sb", "2e", 0.2937, 0.25, 0.5139], ["Se", "2e", 0.6909, 0.25, 0.8805]], "relaxed_in": "r²SCAN+rVV10", "starting_structure": "a calculated one from the Alexandria database"}, "ground_state": {"method": "r²SCAN+rVV10", "program": "dft", "energy_above_hull_meV_per_atom": 75, "magnetic_order": "none"}, "notes_on_the_results": {"notes": ["The plasma frequency is 0.80 eV at 24° from a, 0.70 along b and 0.66 along [101], with a root mean square of 0.72. On their own k-mesh, these sums have 0.042 states per eV and atom at the Fermi level.", "The resistivity times λ is 310 × 10⁻¹⁶ Ω m² at 22° from a, 400 along b and 500 at 3° from [101], with a harmonic mean of 388.", "In this method it has few carriers, whose number rests on a slight overlap of the bands, so these figures are only rough.", "The remaining notes are on the crystal's structure and ground state.", "Another structure of this formula, one built by analogy with a form of Sb₂Te, in space group P-3m1, whose strongest bonds, judged by their lengths, form layers, lies 53 meV per atom below the crystal.", "The ground state's bands, in r²SCAN+rVV10, touch or overlap only slightly, and that functional can close a real gap."]}, "run_times": {"this_property": ["r²SCAN+rVV10 single point with band energies, 11 runs (6 atoms, 128 k-points): from 6 s (bands at 306 k-points) to 29 s (bands at 2,324 k-points) on 16 vCPUs (AMD EPYC), summing to 2.8 min.", "BoltzTraP2, band interpolation and Boltzmann transport, 4 runs (6 atoms, 4 bands): from 2 s (125 irreducible k-points) to 26 s (2,324 irreducible k-points) on 4 vCPUs (AMD EPYC), summing to 35 s.", "BoltzTraP2, band interpolation and Boltzmann transport (6 atoms, 4 bands, 6,634 irreducible k-points): 1.8 min on 32 vCPUs (Intel Xeon).", "Together these used 1.7 vCPU-hours."]}}